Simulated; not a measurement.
{"formula": "Y2MgCu", "space_group": "Cmcm", "property": "relaxed structure and formation energy", "method": {"name": "r²SCAN", "program": "dft", "known_error": "On alloys and other crystals with few anions or none in our tests, it missed measured formation enthalpies by 0.05 eV per atom and volumes by 1.5% on average. Its competing phases and elements may have used any of our builds. Put on one zero, their energies agreed within 0.13 meV per atom in nine of ten, but about one magnetic run in fifty ended in another state."}, "notes": ["A learned potential took the relaxation's first steps, and DFT finished it. No distortion of lower symmetry was looked for, except any that an order of spins or orbitals brings, so the crystal may be unstable against one.", "The hull is built from a list of measured and predicted phases of these elements, in the same method. Most of those were relaxed by a learned potential and then loosely by DFT, which in a few left the potential's cell as it was.", "In our tests the cohesive energies of 22 transition metals missed by 0.4 eV per atom on average, and a compound carries its elements' errors in proportion.", "The states at the Fermi level are averaged over about 0.1 eV.", "The formation energy is relative to hcp Y (ferromagnetic in r²SCAN, unlike the real metal; the moments lower that metal by about 40 meV per Y atom), hcp Mg and fcc Cu."], "structure": {"cell": {"a": 3.549, "b": 12.238, "c": 9.044}, "sites": [["Y", "8f", 0, 0.1339, 0.0608], ["Mg", "4c", 0, 0.43, 0.25], ["Cu", "4c", 0, 0.7603, 0.25]], "relaxed_in": "r²SCAN", "before_relaxation": {"source": "a calculated one from the Alexandria database", "space_group": "Cmcm", "cell": {"a": 3.594, "b": 12.298, "c": 8.934}, "sites": [["Y", "8f", 0, 0.1339, 0.057], ["Mg", "4c", 0, 0.4347, 0.25], ["Cu", "4c", 0, 0.7602, 0.25]]}}, "values": {"formation_energy_eV_per_atom": -0.097, "energy_above_hull_meV_per_atom": 80, "cohesive_energy_eV_per_atom": 3.56, "band_gap_eV": 0.0, "states_at_fermi_level_per_eV_per_atom": 0.82, "unenhanced_sommerfeld_coefficient_mJ_per_K2_per_mol_of_atoms": 1.93, "density_g_per_cm3": 4.49, "volume_Å3_per_atom": 24.55, "magnetic_order": "none", "dimensions_of_bonding": 3, "is_polar": false, "nearest_neighbours_Å": {"Mg–Cu": 2.73, "Y–Cu": 2.91}, "neighbours": {"Y": "3 Cu (2 at 2.91 and 1 at 3.09 Å), 4 Mg (2 at 3.42 and 2 at 3.51 Å) and 6 Y at 3.42 to 3.55 Å", "Mg": "2 Cu at 2.73 Å (81° apart), 8 Y (4 at 3.42 and 4 at 3.51 Å) and 2 Mg at 3.55 Å", "Cu": "2 Mg at 2.73 Å and 6 Y (4 at 2.91 and 2 at 3.09 Å)"}, "shortest_distances_of_other_pairs_Å": {"Cu–Cu": 3.55}, "lowest_mixture_of_other_formulas": [{"formula": "YCu", "space_group": "Pnma", "share_of_atoms": 0.5, "formation_energy_eV_per_atom": -0.242, "structure_is_from": "the Materials Project"}, {"formula": "YMg", "space_group": "Pm-3m", "share_of_atoms": 0.5, "formation_energy_eV_per_atom": -0.112, "structure_is_from": "the Materials Project"}], "energy_above_that_mixture_meV_per_atom": 80}, "notes_on_the_results": {"notes": ["Another structure of this formula, one from Alexandria in space group P4/mmm, lies 56 meV per atom below the crystal. That structure has a formation energy of −0.153 eV per atom and 24.5 Å³ per atom, and is listed with 4 atoms in its primitive cell. On its own mesh of k-points, that structure's gap is zero in r²SCAN.", "No lower state came from starting with parallel or opposed spins. The first, coarse run had moments, which died in the relaxation."]}, "run_times": {"relaxation_and_ground_state": ["The learned potential PET-MAD, first guess at the structure, which DFT may not use (8 atoms): 11 s on 4 vCPUs (AMD EPYC).", "r²SCAN single point, 13 runs (8 atoms): from 23 s (160 k-points, light settings) to 76 s (160 k-points, spin-polarised, light settings) on 4 vCPUs (Intel Xeon), summing to 9.7 min.", "r²SCAN single point, 4 runs (16 atoms, 96 k-points, spin-polarised, light settings): 11 to 48 s each on 16 vCPUs, summing to 1.9 min.", "r²SCAN relaxation (8 atoms, 270 k-points, spin-polarised, 5 steps): 36 s on 16 vCPUs (Intel Xeon).", "r²SCAN single point with band energies (8 atoms, 288 k-points, bands at 209 k-points): 20 s on 16 vCPUs (Intel Xeon).", "Together these used 85 vCPU-minutes."]}}